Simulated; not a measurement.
{"formula": "Ba4Ag3", "space_group": "R-3m", "property": "plasma frequency and Fermi velocity", "method": {"name": "r²SCAN", "program": "The DFT code and BoltzTraP2 26.3.1", "known_error": "In our tests on 28 metals, its plasma frequencies missed the measured ones by 13% in the median and were mostly too high, most of all in the magnets Fe and FeSn, at 1.7 and 2.6 times the measured."}, "notes": ["BoltzTraP2 interpolated the bands from 663 irreducible k-points. The sums over the Fermi surface are at 300 K, without spin–orbit coupling. The plasma frequency is Drude's, unscreened. All electrons are taken to have one mean free path λ, which isn't calculated. Correlations that make electrons heavier are left out."], "values": {"plasma_frequency_eV": 2.75, "rms_fermi_velocity_1e5_m_per_s": 3.51, "resistivity_times_mean_free_path_1e-16_ohm_m2": 24.4, "lowest_plasma_frequency_eV": 2.72, "highest_plasma_frequency_eV": 2.77, "resistivity_times_mean_free_path_along_best_axis_1e-16_ohm_m2": 24.1, "resistivity_times_mean_free_path_along_worst_axis_1e-16_ohm_m2": 24.5}, "structure": {"cell": {"a": 5.749, "c": 28.447}, "sites": [["Ba", "6c", 0, 0, 0.1231], ["Ba", "6c", 0, 0, 0.373], ["Ag", "3a", 0, 0, 0], ["Ag", "6c", 0, 0, 0.2485]], "relaxed_in": "r²SCAN", "starting_structure": "a calculated one from the Alexandria database"}, "ground_state": {"method": "r²SCAN", "program": "dft", "energy_above_hull_meV_per_atom": 40, "magnetic_order": "none"}, "notes_on_the_results": {"notes": ["The plasma frequency is 2.77 eV in the ab plane and 2.72 along c, with a root mean square of 2.75. On their own k-mesh, these sums have 0.91 states per eV and atom at the Fermi level.", "The resistivity times λ is 24.5 × 10⁻¹⁶ Ω m² in the ab plane and 24.1 along c, with a harmonic mean of 24.4."]}, "run_times": {"this_property": ["r²SCAN single point with band energies (7 atoms, 196 k-points, bands at 35 k-points): 18 s on 4 vCPUs (AMD EPYC).", "r²SCAN single point with band energies, 6 runs (7 atoms, 196 k-points): from 9 s (bands at 98 k-points) to 21 s (bands at 663 k-points) on 16 vCPUs (AMD EPYC), summing to 82 s.", "BoltzTraP2, band interpolation and Boltzmann transport, 4 runs (7 atoms, 5 bands): from 2 s (35 irreducible k-points) to 4 s (663 irreducible k-points) on 4 vCPUs (Intel Xeon), summing to 11 s.", "Together these used 24 vCPU-minutes."]}}